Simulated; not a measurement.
{"formula": "Sc3Ag2Ga3", "space_group": "Cmcm", "property": "plasma frequency and Fermi velocity", "method": {"name": "r²SCAN", "program": "The DFT code and BoltzTraP2 26.3.1", "known_error": "In our tests on 28 metals, its plasma frequencies missed the measured ones by 13% in the median and were mostly too high, most of all in the magnets Fe and FeSn, at 1.7 and 2.6 times the measured."}, "notes": ["BoltzTraP2 interpolated the bands from 949 irreducible k-points. The sums over the Fermi surface are at 300 K, without spin–orbit coupling. The plasma frequency is Drude's, unscreened. All electrons are taken to have one mean free path λ, which isn't calculated. Correlations that make electrons heavier are left out."], "structure": {"cell": {"a": 4.249, "b": 10.452, "c": 13.659}, "sites": [["Sc", "4c", 0, 0.1637, 0.25], ["Sc", "8f", 0, 0.4234, 0.1115], ["Ag", "8f", 0, 0.2808, 0.595], ["Ga", "4c", 0, 0.8757, 0.25], ["Ga", "8f", 0, 0.0994, 0.0484]], "relaxed_in": "r²SCAN", "starting_structure": "a calculated one from the Alexandria database"}, "values": {"plasma_frequency_eV": 3.1, "rms_fermi_velocity_1e5_m_per_s": 3.52, "resistivity_times_mean_free_path_1e-16_ohm_m2": 19.8, "lowest_plasma_frequency_eV": 3.02, "highest_plasma_frequency_eV": 3.14, "resistivity_times_mean_free_path_along_best_axis_1e-16_ohm_m2": 17.9, "resistivity_times_mean_free_path_along_worst_axis_1e-16_ohm_m2": 21.0}, "ground_state": {"method": "r²SCAN", "program": "dft", "energy_above_hull_meV_per_atom": 39, "magnetic_order": "none"}, "notes_on_the_results": {"notes": ["The plasma frequency is 3.14 eV along c, 3.13 along a and 3.02 along b, with a root mean square of 3.10. On their own k-mesh, these sums have 0.56 states per eV and atom at the Fermi level.", "The resistivity times λ is 17.9 × 10⁻¹⁶ Ω m² along c, 20.8 along b and 21.0 along a, with a harmonic mean of 19.8."]}, "run_times": {"this_property": ["r²SCAN single point with band energies, 7 runs (16 atoms, 160 k-points): from 22 s (bands at 60 k-points) to 90 s (bands at 320 k-points) on 16 vCPUs, summing to 7.7 min.", "BoltzTraP2, band interpolation and Boltzmann transport, 4 runs (16 atoms): from 2 s (10 bands, 60 irreducible k-points) to 5 s (11 bands, 949 irreducible k-points) on 4 vCPUs (AMD EPYC), summing to 13 s.", "Together these used 2.1 vCPU-hours."]}}